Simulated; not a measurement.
{"formula": "Zr8C3P2N3", "space_group": "P-3m1", "property": "relaxed structure and formation energy", "method": {"name": "r²SCAN", "program": "dft", "known_error": "On compounds other than oxides and halides in our tests, it missed measured formation enthalpies by 0.06 eV per atom and volumes by 1.6% on average. Its competing phases and elements may have used any of our builds. Put on one zero, their energies agreed within 0.13 meV per atom in nine of ten, but about one magnetic run in fifty ended in another state."}, "notes": ["A learned potential took the relaxation's first steps, and DFT finished it. No distortion of lower symmetry was looked for, except any that an order of spins or orbitals brings, so the crystal may be unstable against one.", "The hull is built from a list of measured and predicted phases of these elements, in the same method. Most of those were relaxed by a learned potential and then loosely by DFT, which in a few left the potential's cell as it was.", "In our tests the cohesive energies of 22 transition metals missed by 0.4 eV per atom on average, and a compound carries its elements' errors in proportion.", "The states at the Fermi level are averaged over about 0.1 eV.", "A label such as Zr1 counts that element's sites, in the structure's order.", "Our list of phases has no other structure of this formula, so none was compared."], "structure": {"cell": {"a": 3.367, "c": 22.789}, "sites": [["Zr", "2c", 0, 0, 0.1736], ["Zr", "2c", 0, 0, 0.3321], ["Zr", "2d", "1/3", "2/3", 0.0577], ["Zr", "2d", "1/3", "2/3", 0.4418], ["C", "1a", 0, 0, 0], ["C", "2d", "1/3", "2/3", 0.8792], ["P", "2d", "1/3", "2/3", 0.2543], ["N", "1b", 0, 0, 0.5], ["N", "2d", "1/3", "2/3", 0.6122]], "relaxed_in": "r²SCAN", "before_relaxation": {"source": "a calculated one from the Open Quantum Materials Database", "space_group": "P-3m1", "cell": {"a": 3.368, "c": 22.898}, "sites": [["Zr", "2c", 0, 0, 0.1726], ["Zr", "2c", 0, 0, 0.3313], ["Zr", "2d", "1/3", "2/3", 0.0575], ["Zr", "2d", "1/3", "2/3", 0.4415], ["C", "1a", 0, 0, 0], ["C", "2d", "1/3", "2/3", 0.8804], ["P", "2d", "1/3", "2/3", 0.2531], ["N", "1b", 0, 0, 0.5], ["N", "2d", "1/3", "2/3", 0.6131]]}}, "values": {"formation_energy_eV_per_atom": -1.446, "energy_above_hull_meV_per_atom": 93, "cohesive_energy_eV_per_atom": 7.04, "band_gap_eV": 0.0, "states_at_fermi_level_per_eV_per_atom": 0.21, "unenhanced_sommerfeld_coefficient_mJ_per_K2_per_mol_of_atoms": 0.5, "density_g_per_cm3": 6.45, "volume_Å3_per_atom": 13.99, "magnetic_order": "none", "dimensions_of_bonding": 3, "is_polar": false, "nearest_neighbours_Å": {"Zr–C": 2.29, "Zr–N": 2.3, "Zr–P": 2.63}, "neighbours": {"Zr1": "3 C at 2.29 Å, 3 P at 2.68 Å and 10 Zr (3 at 3.28, 6 at 3.37 and 1 at 3.61 Å) [ZrC₃P₃ octahedron, angles 78 to 95°]", "Zr2": "3 N at 2.32 Å, 3 P at 2.63 Å and 10 Zr (3 at 3.17, 6 at 3.37 and 1 at 3.61 Å) [ZrN₃P₃ octahedron, angles 80 to 93°]", "Zr3": "6 C (3 at 2.35 and 3 at 2.42 Å) and 12 Zr (3 at 3.27, 3 at 3.28 and 6 at 3.37 Å) [ZrC₆ octahedron]", "Zr4": "6 N (3 at 2.30 and 3 at 2.35 Å) and 12 Zr (3 at 3.17, 3 at 3.29 and 6 at 3.37 Å) [ZrN₆ octahedron, angles 87 to 94°]", "C1 and C2": "6 Zr at 2.29 to 2.42 Å", "P": "6 Zr (3 at 2.63 and 3 at 2.68 Å)", "N1": "6 Zr at 2.35 Å", "N2": "6 Zr (3 at 2.30 and 3 at 2.32 Å)"}, "lowest_mixture_of_other_formulas": [{"formula": "Zr2CN", "space_group": "I4_1/amd", "share_of_atoms": 0.75, "formation_energy_eV_per_atom": -1.534, "structure_is_from": "our own calculations"}, {"formula": "ZrP", "space_group": "P6_3/mmc", "share_of_atoms": 0.25, "formation_energy_eV_per_atom": -1.557, "structure_is_from": "the Materials Project"}], "energy_above_that_mixture_meV_per_atom": 93}, "notes_on_the_results": {"notes": ["Through its 0 to 6 C, 0 to 3 P and 0 to 6 N, each Zr shares a face with 0 to 1 Zr, edges with 9 to 12 Zr, and corners with 6 to 9 Zr (Zr–C/P/N–Zr 137 to 180°).", "The formation energy is relative to ω-Zr (lower in r²SCAN than its usual form), graphite, black P (measured enthalpies usually start from red P or else from white P, which lies higher) and N₂ molecules.", "No lower state came from starting with parallel spins."]}, "run_times": {"relaxation_and_ground_state": ["The learned potential PET-MAD, first guess at the structure, which DFT may not use (16 atoms): 8 s on 4 vCPUs (AMD EPYC).", "r²SCAN single point, 2 runs (16 atoms): 14 s (225 k-points, light settings) and 16 s (49 k-points, spin-polarised) on 4 vCPUs (Intel Xeon).", "r²SCAN single point, 3 runs (16 atoms): from 9 s to 14 s (both of those: 225 k-points, spin-polarised, light settings) on 16 vCPUs (Intel Xeon), summing to 36 s.", "r²SCAN relaxation (16 atoms, 225 k-points, 6 steps): 21 s on 16 vCPUs (Intel Xeon).", "r²SCAN single point with band energies (16 atoms, 288 k-points, bands at 133 k-points): 28 s on 16 vCPUs (Intel Xeon).", "Together these used 25 vCPU-minutes."]}}